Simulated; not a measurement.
{"material": "amorphous Ho₂O₃ on Ge", "family": "amorphous insulators on silicon, germanium and other cubic channels", "design": {"channel": "Ge", "host": "Ho", "guest": null, "share": 0.3, "nitrogen": 0}, "what": "one periodic stack of amorphous Ho₂O₃ and Ge(001), with two interfaces", "formula": "Ho48Ge88O88", "method": "A stack is periodic, with two abrupt interfaces on Ge(001), and has no native oxide, interlayer, hydrogen or fixed charge. The insulator has just enough extra anions to take the electrons of the faces' cut bonds. The insulator was melted and quenched between the faces by the learned potential PET-MAD, with every mass set to 25 u, under restraints that keep the channel whole, its back bonds free of anions, the anions apart and the film unpolarised. Then r²SCAN relaxed it for up to about eight steps at one k-point, with the channel's inner planes held, and lined up the two sides by the potentials at their atoms. The insulator's edges are medians over 6 cells of the glass alone, which PET-MAD quenched and r²SCAN relaxed. They are from PBE0 with 1/ε∞ of exact exchange, in one snapshot of PET-MAD's zero-point and 300 K vibrations. The channel's edges are HSE06's at r²SCAN's lattice, with the valence edge raised as spin–orbit coupling raises r²SCAN's. The code is our DFT code, but for the channel's lattice and spin–orbit shift and the glass's ε∞, which are VASP's.", "check_against_measurements": {"summary": "This method failed its check, against internal photoemission from one group on 12 channels and photoemission from seven groups on silicon. Between channels, a change in the insulator's conduction edge over the channel's valence edge was 0.68 eV off (root mean square), where 0.5 was allowed and predicting no change gives 0.70. A change of insulator was 0.69 eV off for electrons, against 0.64, and 0.87 for holes, against 0.92. Without silica, both were about twice as far off as predicting no change. Against internal photoemission, the conduction edges of insulators other than silica lay 0.5 eV too low on silicon, on average, and 0.5 eV too high on germanium. Barriers for holes were 0.7 eV too high on average, and Al₂O₃'s and HfO₂'s on silicon 0.9 to 2.3 eV too high. Nine of the alloy channels weren't compared, SiGe among them. The channel's gap, which the barrier for electrons subtracts, is unchecked, as are the density, the permittivity and the bonds.", "properties": {}}, "known_limit": "Where our DFT code holds a lanthanide's 4f shell in the core, it uses pslibrary's PAW files with an added f projector. That projector was set by agreement with VASP, so a repeat in VASP isn't wholly independent.", "caveats": ["The potential feels no long-range field, and it sets where the ions near the interface end up, and so the interface's dipole. Melting eight pairs again in r²SCAN moved their mean barriers by up to 0.7 eV, and the standard errors leave that out.", "A stack has a gap if r²SCAN gives it over 0.3 eV at its one k-point. The others are averaged in, and the mean is unsound if they are the majority.", "The learned potential treated Ho as Y. DFT has Ho with its 4f shell in the core, so the edges leave out any 4f levels.", "By our own rule, a cell is partly crystallised if its cations' strongest Bragg peak is over half a perfect crystal's. Glassy ones have 0.15 to 0.4 of it, and some lie between.", "The hybrid's gaps of these glasses can miss those of real films by about 2 eV either way. Silica's is 9.9 eV against a measured 8.9 (Afanas'ev and Stesmans, 2000)."], "this_stack": {"electron_barrier_ev": 1.923, "hole_barrier_ev": 2.703, "r2scan_gap_at_one_k_point_ev": 0.868}, "mean_of_all_stacks": {"electron_barrier_ev": 2.266, "hole_barrier_ev": 2.36, "percent_with_a_gap": 90.0}, "partly_crystallised": false, "strongest_bragg_peak_of_the_cations": 0.372, "mean_atom_of_the_channel_faces": {"bonds_to_insulator_anions": 2.125, "bonds_to_insulator_cations": 0.0, "bonds_along_the_face": 0.0, "share_with_under_four_bonds": 0.0}, "largest_force_left_ev_angstrom": 0.259, "quench_ps": 13.8, "structure_from_learned_potential": {"lattice_angstrom": [[11.361, 0.0, 0.0], [0.0, 11.361, 0.0], [0.0, 0.0, 33.154]], "sites_fractional": [["Ge", 0.0332, 0.0163, 0.4276], ["Ge", 0.2658, 0.2621, 0.4354], ["Ge", 0.9791, 0.4903, 0.4328], ["Ge", 0.2566, 0.77, 0.4287], ["Ge", 0.4772, 0.9914, 0.4231], ["Ge", 0.7831, 0.2617, 0.4382], ["Ge", 0.5001, 0.4863, 0.4367], ["Ge", 0.7606, 0.7487, 0.4251], ["Ge", 0.1273, 0.3775, 0.3919], ["Ge", 0.3723, 0.1392, 0.3839], ["Ge", 0.1219, 0.8709, 0.3821], ["Ge", 0.3843, 0.6235, 0.3919], ["Ge", 0.6346, 0.3708, 0.3921], ["Ge", 0.8878, 0.1336, 0.3891], ["Ge", 0.6361, 0.8848, 0.3865], ["Ge", 0.8754, 0.6171, 0.3836], ["Ge", 0.0071, 0.2562, 0.3446], ["Ge", 0.2505, 0.0029, 0.3424], ["Ge", 0.9976, 0.7456, 0.3418], ["Ge", 0.2527, 0.5033, 0.347], ["Ge", 0.5083, 0.2557, 0.3442], ["Ge", 0.758, 0.0109, 0.3444], ["Ge", 0.5037, 0.7532, 0.3456], ["Ge", 0.7461, 0.4947, 0.3437], ["Ge", 0.125, 0.125, 0.2998], ["Ge", 0.375, 0.375, 0.2998], ["Ge", 0.125, 0.625, 0.2998], ["Ge", 0.375, 0.875, 0.2998], ["Ge", 0.625, 0.125, 0.2998], ["Ge", 0.875, 0.375, 0.2998], ["Ge", 0.625, 0.625, 0.2998], ["Ge", 0.875, 0.875, 0.2998], ["Ge", 0.0, 0.0, 0.257], ["Ge", 0.25, 0.25, 0.257], ["Ge", 0.0, 0.5, 0.257], ["Ge", 0.25, 0.75, 0.257], ["Ge", 0.5, 0.0, 0.257], ["Ge", 0.75, 0.25, 0.257], ["Ge", 0.5, 0.5, 0.257], ["Ge", 0.75, 0.75, 0.257], ["Ge", 0.125, 0.375, 0.2142], ["Ge", 0.375, 0.125, 0.2142], ["Ge", 0.125, 0.875, 0.2142], ["Ge", 0.375, 0.625, 0.2142], ["Ge", 0.625, 0.375, 0.2142], ["Ge", 0.875, 0.125, 0.2142], ["Ge", 0.625, 0.875, 0.2142], ["Ge", 0.875, 0.625, 0.2142], ["Ge", 0.0, 0.25, 0.1713], ["Ge", 0.25, 0.0, 0.1713], ["Ge", 0.0, 0.75, 0.1713], ["Ge", 0.25, 0.5, 0.1713], ["Ge", 0.5, 0.25, 0.1713], ["Ge", 0.75, 0.0, 0.1713], ["Ge", 0.5, 0.75, 0.1713], ["Ge", 0.75, 0.5, 0.1713], ["Ge", 0.125, 0.125, 0.1285], ["Ge", 0.375, 0.375, 0.1285], ["Ge", 0.125, 0.625, 0.1285], ["Ge", 0.375, 0.875, 0.1285], ["Ge", 0.625, 0.125, 0.1285], ["Ge", 0.875, 0.375, 0.1285], ["Ge", 0.625, 0.625, 0.1285], ["Ge", 0.875, 0.875, 0.1285], ["Ge", 0.0001, 0.9998, 0.0834], ["Ge", 0.2471, 0.2571, 0.0841], ["Ge", 0.9928, 0.5052, 0.0857], ["Ge", 0.2493, 0.7511, 0.0852], ["Ge", 0.5047, 0.9994, 0.0873], ["Ge", 0.7576, 0.2462, 0.085], ["Ge", 0.5004, 0.5024, 0.0831], ["Ge", 0.7537, 0.7448, 0.0823], ["Ge", 0.1201, 0.3886, 0.0418], ["Ge", 0.3897, 0.1349, 0.0472], ["Ge", 0.1247, 0.8728, 0.0412], ["Ge", 0.3797, 0.6408, 0.0403], ["Ge", 0.6334, 0.3721, 0.0436], ["Ge", 0.8933, 0.1361, 0.0379], ["Ge", 0.6271, 0.8813, 0.0422], ["Ge", 0.894, 0.6351, 0.0366], ["Ge", 0.9986, 0.2846, 0.9894], ["Ge", 0.2684, 0.0054, 0.009], ["Ge", 0.0472, 0.7508, 0.9822], ["Ge", 0.2385, 0.5265, 0.001], ["Ge", 0.5309, 0.23, 0.9999], ["Ge", 0.746, 0.0205, 0.001], ["Ge", 0.4747, 0.7983, 0.9958], ["Ge", 0.7738, 0.4775, 0.0008], ["O", 0.352, 0.1218, 0.9007], ["O", 0.31, 0.0295, 0.6441], ["O", 0.2454, 0.0534, 0.5501], ["Ho", 0.2315, 0.9793, 0.915], ["Ho", 0.7878, 0.6091, 0.6086], ["O", 0.7007, 0.5053, 0.9538], ["O", 0.4219, 0.1704, 0.729], ["O", 0.6721, 0.6382, 0.8802], ["O", 0.3708, 0.6056, 0.8929], ["O", 0.249, 0.3433, 0.8745], ["Ho", 0.9342, 0.907, 0.9086], ["Ho", 0.8951, 0.2258, 0.6035], ["O", 0.3639, 0.5492, 0.5544], ["O", 0.2585, 0.2349, 0.4892], ["Ho", 0.4792, 0.0732, 0.6755], ["Ho", 0.3978, 0.1535, 0.5866], ["Ho", 0.1101, 0.0823, 0.8169], ["O", 0.5179, 0.1066, 0.8024], ["Ho", 0.2541, 0.5156, 0.6963], ["O", 0.5411, 0.4911, 0.4872], ["O", 0.7902, 0.965, 0.9537], ["O", 0.6199, 0.523, 0.624], ["O", 0.0387, 0.5352, 0.8935], ["O", 0.4633, 0.0452, 0.4739], ["Ho", 0.0226, 0.7233, 0.66], ["Ho", 0.745, 0.7855, 0.8383], ["Ho", 0.8492, 0.9636, 0.6539], ["O", 0.2187, 0.643, 0.8327], ["O", 0.0814, 0.153, 0.6082], ["O", 0.2904, 0.3154, 0.577], ["Ho", 0.9669, 0.4269, 0.6707], ["Ho", 0.2227, 0.4911, 0.5919], ["Ho", 0.4016, 0.386, 0.5172], ["O", 0.2785, 0.152, 0.8028], ["Ho", 0.4848, 0.6343, 0.5965], ["Ho", 0.6291, 0.9852, 0.912], ["O", 0.7848, 0.6276, 0.8018], ["Ho", 0.6782, 0.3128, 0.9156], ["O", 0.5743, 0.885, 0.8615], ["O", 0.9321, 0.2287, 0.6697], ["O", 0.0747, 0.0203, 0.8782], ["Ho", 0.3786, 0.9972, 0.7728], ["O", 0.1506, 0.6304, 0.9718], ["O", 0.5037, 0.225, 0.6368], ["Ho", 0.2635, 0.0029, 0.4868], ["O", 0.3901, 0.8114, 0.7897], ["O", 0.7081, 0.9044, 0.7853], ["Ho", 0.6676, 0.4973, 0.832], ["O", 0.9131, 0.7259, 0.9564], ["O", 0.3137, 0.4472, 0.9648], ["O", 0.4976, 0.5927, 0.8173], ["O", 0.0189, 0.8932, 0.5533], ["O", 0.2735, 0.4995, 0.7668], ["O", 0.905, 0.755, 0.8731], ["O", 0.6544, 0.9763, 0.6647], ["Ho", 0.433, 0.7617, 0.8504], ["O", 0.0388, 0.1106, 0.7443], ["O", 0.8574, 0.789, 0.4662], ["O", 0.8642, 0.6293, 0.5416], ["Ho", 0.7905, 0.576, 0.7396], ["Ho", 0.3407, 0.8219, 0.6689], ["O", 0.5382, 0.7595, 0.9497], ["Ho", 0.4868, 0.5808, 0.7518], ["O", 0.4438, 0.4131, 0.7161], ["Ho", 0.5081, 0.4024, 0.6549], ["O", 0.0882, 0.7365, 0.7217], ["O", 0.7448, 0.1736, 0.4797], ["O", 0.1868, 0.7868, 0.6291], ["Ho", 0.1404, 0.2325, 0.5453], ["O", 0.0151, 0.5665, 0.4773], ["Ho", 0.9261, 0.4465, 0.5288], ["O", 0.7189, 0.9263, 0.5279], ["O", 0.0677, 0.2822, 0.9412], ["O", 0.099, 0.4246, 0.5469], ["O", 0.3666, 0.9091, 0.9791], ["O", 0.4791, 0.8023, 0.6272], ["O", 0.8098, 0.0569, 0.5942], ["O", 0.3397, 0.6786, 0.7148], ["Ho", 0.2249, 0.7223, 0.7737], ["O", 0.2863, 0.8352, 0.8812], ["O", 0.1119, 0.5417, 0.65], ["Ho", 0.8608, 0.5973, 0.9078], ["Ho", 0.8885, 0.0234, 0.5302], ["Ho", 0.9194, 0.2576, 0.7615], ["Ho", 0.5342, 0.5739, 0.9236], ["Ho", 0.6939, 0.0625, 0.8206], ["O", 0.1968, 0.7983, 0.4783], ["O", 0.0133, 0.9737, 0.4789], ["O", 0.9157, 0.4264, 0.7335], ["O", 0.8514, 0.7963, 0.6251], ["O", 0.2127, 0.1004, 0.9716], ["O", 0.8708, 0.5905, 0.6713], ["Ho", 0.5985, 0.0937, 0.5159], ["Ho", 0.6537, 0.8618, 0.7243], ["O", 0.7876, 0.9702, 0.8708], ["O", 0.0453, 0.9616, 0.6688], ["O", 0.8798, 0.3808, 0.4587], ["O", 0.818, 0.403, 0.8787], ["O", 0.3604, 0.8889, 0.4359], ["Ho", 0.5688, 0.2751, 0.7602], ["Ho", 0.108, 0.154, 0.6768], ["O", 0.6211, 0.1563, 0.8801], ["O", 0.0105, 0.2529, 0.8196], ["O", 0.6359, 0.1214, 0.9778], ["O", 0.6485, 0.6834, 0.4538], ["Ho", 0.2939, 0.3024, 0.7566], ["Ho", 0.147, 0.9574, 0.6002], ["Ho", 0.2813, 0.2742, 0.9363], ["O", 0.3643, 0.518, 0.6399], ["O", 0.8624, 0.3603, 0.9763], ["Ho", 0.1844, 0.6739, 0.8974], ["O", 0.945, 0.2206, 0.5391], ["O", 0.6297, 0.6765, 0.7231], ["O", 0.4535, 0.9231, 0.716], ["Ho", 0.4341, 0.2098, 0.8517], ["O", 0.5038, 0.2428, 0.5388], ["O", 0.7434, 0.1981, 0.7755], ["Ho", 0.3361, 0.4888, 0.8381], ["Ho", 0.017, 0.7629, 0.502], ["Ho", 0.7174, 0.7326, 0.5129], ["O", 0.652, 0.4523, 0.7635], ["O", 0.552, 0.4084, 0.8811], ["Ho", 0.0197, 0.9147, 0.7345], ["O", 0.5209, 0.0172, 0.5705], ["O", 0.4927, 0.2894, 0.9531], ["O", 0.8805, 0.4224, 0.601], ["O", 0.8472, 0.8697, 0.7121], ["O", 0.1742, 0.3259, 0.7011], ["Ho", 0.6378, 0.9001, 0.5974], ["O", 0.6432, 0.7164, 0.5724], ["O", 0.3745, 0.3842, 0.4471], ["Ho", 0.0252, 0.3562, 0.8782], ["O", 0.4405, 0.3448, 0.8023], ["O", 0.1684, 0.0943, 0.4368], ["O", 0.1667, 0.92, 0.7798], ["O", 0.1061, 0.8382, 0.9403]]}, "structure_after_r2scan": {"lattice_angstrom": [[11.361, 0.0, 0.0], [0.0, 11.361, 0.0], [0.0, 0.0, 33.154]], "sites_fractional": [["Ge", 0.0179, 0.0038, 0.4278], ["Ge", 0.276, 0.2765, 0.4364], ["Ge", 0.9705, 0.4841, 0.4341], ["Ge", 0.2495, 0.7692, 0.4261], ["Ge", 0.4723, 0.9841, 0.4221], ["Ge", 0.7716, 0.2549, 0.4366], ["Ge", 0.5183, 0.5142, 0.4402], ["Ge", 0.7453, 0.7312, 0.4233], ["Ge", 0.1242, 0.3758, 0.3935], ["Ge", 0.3661, 0.1348, 0.3856], ["Ge", 0.1156, 0.8709, 0.3811], ["Ge", 0.3792, 0.6199, 0.3925], ["Ge", 0.6279, 0.3744, 0.3937], ["Ge", 0.8844, 0.131, 0.3891], ["Ge", 0.6329, 0.8811, 0.3863], ["Ge", 0.8728, 0.6114, 0.3828], ["Ge", 0.0054, 0.2544, 0.3447], ["Ge", 0.2469, 0.0017, 0.3422], ["Ge", 0.9948, 0.7426, 0.3411], ["Ge", 0.2498, 0.5004, 0.3467], ["Ge", 0.5032, 0.2539, 0.345], ["Ge", 0.7562, 0.0079, 0.3441], ["Ge", 0.499, 0.7503, 0.3453], ["Ge", 0.7429, 0.4899, 0.3428], ["Ge", 0.125, 0.125, 0.2998], ["Ge", 0.375, 0.375, 0.2998], ["Ge", 0.125, 0.625, 0.2998], ["Ge", 0.375, 0.875, 0.2998], ["Ge", 0.625, 0.125, 0.2998], ["Ge", 0.875, 0.375, 0.2998], ["Ge", 0.625, 0.625, 0.2998], ["Ge", 0.875, 0.875, 0.2998], ["Ge", 0.0, 0.0, 0.257], ["Ge", 0.25, 0.25, 0.257], ["Ge", 0.0, 0.5, 0.257], ["Ge", 0.25, 0.75, 0.257], ["Ge", 0.5, 0.0, 0.257], ["Ge", 0.75, 0.25, 0.257], ["Ge", 0.5, 0.5, 0.257], ["Ge", 0.75, 0.75, 0.257], ["Ge", 0.125, 0.375, 0.2142], ["Ge", 0.375, 0.125, 0.2142], ["Ge", 0.125, 0.875, 0.2142], ["Ge", 0.375, 0.625, 0.2142], ["Ge", 0.625, 0.375, 0.2142], ["Ge", 0.875, 0.125, 0.2142], ["Ge", 0.625, 0.875, 0.2142], ["Ge", 0.875, 0.625, 0.2142], ["Ge", 0.0, 0.25, 0.1713], ["Ge", 0.25, 0.0, 0.1713], ["Ge", 0.0, 0.75, 0.1713], ["Ge", 0.25, 0.5, 0.1713], ["Ge", 0.5, 0.25, 0.1713], ["Ge", 0.75, 0.0, 0.1713], ["Ge", 0.5, 0.75, 0.1713], ["Ge", 0.75, 0.5, 0.1713], ["Ge", 0.125, 0.125, 0.1285], ["Ge", 0.375, 0.375, 0.1285], ["Ge", 0.125, 0.625, 0.1285], ["Ge", 0.375, 0.875, 0.1285], ["Ge", 0.625, 0.125, 0.1285], ["Ge", 0.875, 0.375, 0.1285], ["Ge", 0.625, 0.625, 0.1285], ["Ge", 0.875, 0.875, 0.1285], ["Ge", 0.0017, 0.9976, 0.0826], ["Ge", 0.2491, 0.254, 0.0841], ["Ge", 0.9947, 0.5032, 0.084], ["Ge", 0.2444, 0.753, 0.0855], ["Ge", 0.5058, 0.9968, 0.0869], ["Ge", 0.7563, 0.2457, 0.0844], ["Ge", 0.4991, 0.5003, 0.0836], ["Ge", 0.7537, 0.7445, 0.0818], ["Ge", 0.1244, 0.3837, 0.0399], ["Ge", 0.3848, 0.1259, 0.0462], ["Ge", 0.1191, 0.8662, 0.0379], ["Ge", 0.3711, 0.6344, 0.0423], ["Ge", 0.6264, 0.3665, 0.0424], ["Ge", 0.8886, 0.1311, 0.0365], ["Ge", 0.6235, 0.8751, 0.0402], ["Ge", 0.8851, 0.628, 0.0341], ["Ge", 0.9937, 0.2834, 0.9896], ["Ge", 0.2679, 0.9947, 0.0069], ["Ge", 0.0293, 0.7322, 0.98], ["Ge", 0.2397, 0.5225, 0.9977], ["Ge", 0.5248, 0.2204, 0.9991], ["Ge", 0.7412, 0.0149, 0.9988], ["Ge", 0.4667, 0.7814, 0.9974], ["Ge", 0.7619, 0.4705, 0.9976], ["O", 0.3201, 0.1182, 0.8949], ["O", 0.286, 0.0087, 0.643], ["O", 0.2285, 0.0413, 0.5487], ["Ho", 0.2077, 0.9686, 0.9118], ["Ho", 0.7593, 0.5866, 0.608], ["O", 0.6826, 0.4848, 0.9507], ["O", 0.412, 0.1515, 0.7264], ["O", 0.6379, 0.6186, 0.8776], ["O", 0.3473, 0.5882, 0.8885], ["O", 0.2222, 0.341, 0.8744], ["Ho", 0.9157, 0.8834, 0.9054], ["Ho", 0.8809, 0.206, 0.6009], ["O", 0.3398, 0.5373, 0.5546], ["O", 0.253, 0.2405, 0.4889], ["Ho", 0.4573, 0.0507, 0.6723], ["Ho", 0.3786, 0.1412, 0.5836], ["Ho", 0.0941, 0.069, 0.8128], ["O", 0.502, 0.0957, 0.8012], ["Ho", 0.2299, 0.4998, 0.6956], ["O", 0.5362, 0.5089, 0.4935], ["O", 0.781, 0.9543, 0.9514], ["O", 0.5911, 0.5055, 0.6239], ["O", 0.0165, 0.5207, 0.89], ["O", 0.4592, 0.0388, 0.473], ["Ho", 0.0005, 0.7044, 0.658], ["Ho", 0.7135, 0.7664, 0.8374], ["Ho", 0.8252, 0.9413, 0.6512], ["O", 0.1977, 0.6337, 0.8295], ["O", 0.0653, 0.1385, 0.6061], ["O", 0.2727, 0.3025, 0.5738], ["Ho", 0.9407, 0.4117, 0.6681], ["Ho", 0.2006, 0.4711, 0.5908], ["Ho", 0.3932, 0.3811, 0.5171], ["O", 0.2609, 0.1391, 0.7989], ["Ho", 0.458, 0.62, 0.5977], ["Ho", 0.6215, 0.9761, 0.91], ["O", 0.754, 0.611, 0.8003], ["Ho", 0.6571, 0.2996, 0.9125], ["O", 0.5534, 0.8675, 0.8643], ["O", 0.9145, 0.2147, 0.6668], ["O", 0.0553, 0.9969, 0.8733], ["Ho", 0.3643, 0.9865, 0.7711], ["O", 0.1426, 0.6185, 0.9687], ["O", 0.4755, 0.2059, 0.6353], ["Ho", 0.2674, 0.9897, 0.4868], ["O", 0.3692, 0.8061, 0.7911], ["O", 0.675, 0.8866, 0.784], ["Ho", 0.6379, 0.4821, 0.8309], ["O", 0.9015, 0.7046, 0.9499], ["O", 0.3216, 0.45, 0.9604], ["O", 0.4695, 0.5777, 0.8134], ["O", 0.0025, 0.8793, 0.5497], ["O", 0.2514, 0.4774, 0.7647], ["O", 0.8738, 0.7356, 0.8697], ["O", 0.6319, 0.9544, 0.6617], ["Ho", 0.4135, 0.7451, 0.8505], ["O", 0.0172, 0.0982, 0.7431], ["O", 0.8222, 0.746, 0.47], ["O", 0.8136, 0.5881, 0.5421], ["Ho", 0.7659, 0.5562, 0.739], ["Ho", 0.3132, 0.8066, 0.6684], ["O", 0.5128, 0.7144, 0.9533], ["Ho", 0.4672, 0.5598, 0.7488], ["O", 0.4212, 0.3947, 0.714], ["Ho", 0.4797, 0.3825, 0.6529], ["O", 0.074, 0.7292, 0.7178], ["O", 0.7254, 0.1692, 0.4779], ["O", 0.1621, 0.7736, 0.6273], ["Ho", 0.1234, 0.2177, 0.5414], ["O", 0.0004, 0.5581, 0.4797], ["Ho", 0.9016, 0.4253, 0.5279], ["O", 0.695, 0.9027, 0.5277], ["O", 0.0642, 0.2742, 0.9414], ["O", 0.0721, 0.4038, 0.5486], ["O", 0.3692, 0.8979, 0.9789], ["O", 0.4508, 0.7884, 0.6267], ["O", 0.7903, 0.0387, 0.5925], ["O", 0.3202, 0.6615, 0.7145], ["Ho", 0.2096, 0.718, 0.7717], ["O", 0.2694, 0.8192, 0.8824], ["O", 0.088, 0.5253, 0.6495], ["Ho", 0.8353, 0.5761, 0.9036], ["Ho", 0.8654, 0.9999, 0.5292], ["Ho", 0.9025, 0.2446, 0.762], ["Ho", 0.4955, 0.5418, 0.925], ["Ho", 0.676, 0.0457, 0.8182], ["O", 0.1828, 0.7987, 0.4751], ["O", 0.9538, 0.9409, 0.4715], ["O", 0.8917, 0.4081, 0.7312], ["O", 0.8327, 0.7747, 0.6234], ["O", 0.2147, 0.0882, 0.9684], ["O", 0.8467, 0.5737, 0.6701], ["Ho", 0.588, 0.0838, 0.5163], ["Ho", 0.6311, 0.8436, 0.7224], ["O", 0.7681, 0.9532, 0.8682], ["O", 0.0203, 0.9508, 0.6662], ["O", 0.8688, 0.3732, 0.4582], ["O", 0.782, 0.394, 0.8747], ["O", 0.3645, 0.8744, 0.437], ["Ho", 0.5527, 0.2566, 0.7585], ["Ho", 0.0848, 0.1413, 0.6746], ["O", 0.604, 0.1408, 0.8777], ["O", 0.9972, 0.2392, 0.8187], ["O", 0.6338, 0.1188, 0.9756], ["O", 0.6192, 0.6565, 0.4444], ["Ho", 0.2801, 0.2848, 0.7526], ["Ho", 0.1285, 0.9454, 0.5988], ["Ho", 0.2714, 0.2631, 0.9352], ["O", 0.3382, 0.4995, 0.6394], ["O", 0.8643, 0.3649, 0.9745], ["Ho", 0.1655, 0.6588, 0.8947], ["O", 0.928, 0.1963, 0.5368], ["O", 0.6092, 0.6596, 0.7216], ["O", 0.4305, 0.9051, 0.7142], ["Ho", 0.4239, 0.2012, 0.8499], ["O", 0.4907, 0.2325, 0.5387], ["O", 0.7277, 0.182, 0.7748], ["Ho", 0.3101, 0.4764, 0.833], ["Ho", 0.9998, 0.7606, 0.4963], ["Ho", 0.6784, 0.6895, 0.5116], ["O", 0.6292, 0.4351, 0.7608], ["O", 0.521, 0.3813, 0.8785], ["Ho", 0.0001, 0.9035, 0.7306], ["O", 0.4992, 0.0031, 0.568], ["O", 0.4777, 0.2743, 0.9521], ["O", 0.8562, 0.4008, 0.6015], ["O", 0.8247, 0.8585, 0.7111], ["O", 0.1589, 0.3083, 0.6988], ["Ho", 0.6143, 0.882, 0.594], ["O", 0.6155, 0.6986, 0.5729], ["O", 0.3825, 0.3887, 0.4493], ["Ho", 0.0263, 0.3417, 0.8773], ["O", 0.4233, 0.33, 0.7993], ["O", 0.1447, 0.0717, 0.4482], ["O", 0.1508, 0.9101, 0.775], ["O", 0.0865, 0.829, 0.9396]]}, "definitions": "The barrier for holes is the channel's valence edge less the insulator's, and that for electrons is the insulator's conduction edge less the channel's. By our own rule, the glass's valence edge passes over one filled level for every 20 anions, which in oxides usually puts it 0.2 to 0.7 eV under the highest, and with nitrogen can put it further. Its conduction edge passes over up to as many empty levels that are spread over fewer than ten atoms.", "run_times": ["r²SCAN and HSE06 on the channel's crystal in our DFT code (8 atoms): 44 s on 16 vCPUs (Intel Xeon).", "melt, quench and vibrations of the glass with PET-MAD, 6 runs (95 atoms): 888 to 1,069 s each on 4 vCPUs (Intel Xeon).", "r²SCAN relaxation of the glass in our DFT code, 6 runs (95 atoms): 86 to 418 s each on 16 vCPUs (AMD EPYC).", "levels of the glass in our DFT code, once with HSE06 and twice with dielectric-dependent PBE0, 6 runs (95 atoms): 182 to 625 s each on 16 vCPUs (AMD EPYC, Intel Xeon).", "melt and quench of the insulator on the channel with PET-MAD, 10 runs (224 atoms): 903 to 1,505 s each on 16 vCPUs (AMD EPYC, Intel Xeon).", "r²SCAN relaxation of the stack in our DFT code, 10 runs (224 atoms): 329 to 1,108 s each on 16 vCPUs (AMD EPYC, Intel Xeon)."]}